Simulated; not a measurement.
{"formula": "La2YPt2", "space_group": "P4/mbm", "property": "optical response and colour of a metal", "method": {"name": "r²SCAN", "program": "dft", "known_error": "In our tests on 21 metals, its reflectance near 633 nm missed the measured one by 4 percentage points in the median, but by 19 to 28 in copper, TiN and AuAl₂, and in an earlier test by 38 in VN."}, "notes": ["The spectrum is that of independent particles, without local fields or spin–orbit coupling. The free electrons' damping isn't calculated, but taken as 0.1 eV. The transitions between bands are smeared by 0.1 eV, and their lifetimes, which would smooth peaks and dips, are left out.", "A reflectance is a flat surface's at normal incidence, and the colour is that of its mirror reflection in daylight. They and ε are means over polarisations. The film is free-standing and has that mean ε, and the sunlight is AM1.5G. The sphere is far smaller than the wavelength, and a value for a range is a mean over photon energy. The dip is the lowest clear local minimum from 390 to 750 nm, and its place is only rough.", "r²SCAN misplaces the f levels of La, so the transitions from or to them are unreliable.", "The lowest plasmon is taken as the first energy at which ε₁ rises through zero with an ε₂ under 2, or under 5 if that zero is sharp. The strongest peak of energy loss can lie far higher. Over 8 eV ε₁ often grazes zero, so the plasmon can be many eV wide, and another zero could have counted. Its energy hasn't been tested against measurement."], "structure": {"cell": {"a": 7.943, "c": 4.145}, "sites": [["La", "4g", 0.1638, 0.6638, 0], ["Y", "2b", 0, 0, 0.5], ["Pt", "4h", 0.3604, 0.8604, 0.5]], "relaxed_in": "r²SCAN", "starting_structure": "a calculated one from the Open Quantum Materials Database"}, "values": {"unscreened_plasma_energy_of_free_electrons_eV": 2.83, "least_unscreened_plasma_energy_over_polarisations_eV": 2.78, "polarisation_of_plasmon_and_onset": "none, as they are those of the mean ε", "lowest_plasmon_eV": 11.25, "interband_onset_eV": null, "reflectance_percent": {"450 nm": 43, "550 nm": 47, "633 nm": 58, "650 nm": 59}, "permittivity_at_633_nm": {"ε1": -6.7, "ε2": 14}, "dip_in_reflectance": {"wavelength_nm": 390, "reflectance_percent": 42}, "interband_ε2": {"0.5 eV": 86, "0.75 eV": 52, "1 eV": 40, "1.25 eV": 36, "1.5 eV": 24, "2 eV": 13, "3 eV": 11, "5 eV": 8.0}, "plasmonic_quality_−ε1/ε2_at_633_nm": 0.48, "colour_CIELAB": {"L*": 75, "a*": 7, "b*": 6, "C*": 9}, "sunlight_absorbed_by_an_opaque_piece_percent": 41, "daylight_through_a_10_nm_film_percent": 37, "width_of_hyperbolic_range_eV": 0.0, "absorption_of_a_small_sphere_in_water_um2_per_um3": {"400 to 700 nm": 20, "700 to 1350 nm": 5.2}, "mean_interband_ε2_from_800_to_2500_nm": 44}, "ground_state": {"method": "r²SCAN", "program": "dft", "energy_above_hull_meV_per_atom": 54, "magnetic_order": "none"}, "notes_on_the_results": {"notes": ["The free electrons' plasma energy is 2.83 eV (2.8 across c and 2.9 along c). The mean ε₁ first rises through zero at 2.27 eV, but with an ε₂ of 10 that is too damped to count as a plasmon. The lowest zero that is sharp, or has little loss, is the plasmon at 11.25 eV.", "The mean ε₂ of the transitions between bands is already over 1 at 0.3 eV, the lowest energy that is looked at, so no onset is given. A clear window, in which it stays under 1 just above the plasmon, is looked for only where the plasmon lies under 5 eV.", "At 633 nm, by axis, ε is −3.1 + 13i across c and −14 + 16i along c. Depending on the polarisation, it reflects 52% across c and 71% along c, a contrast of 19 points.", "The absorption of a small sphere of it in water has no strong, clear peak between 0.5 and 5 eV, but rises to 66 μm² per μm³ by 5 eV. The sphere's plasmon needs ε₁ near −3.5 and a small ε₂.", "From 2.15 eV to 2.59 eV, ε₁ is negative for one polarisation and positive for another, and that is the widest of several such stretches. But to count as hyperbolic it has to be larger in size than ε₂ in both, and no such range is 0.05 eV wide. Within that stretch it comes nearest at 2.32 eV, where ε is 2.9 + 13i across c and −3.6 + 7.1i along c."]}, "run_times": {"this_property": ["r²SCAN single point with independent-particle optics (10 atoms, 224 k-points, 112-point k-mesh for the optics, 220 bands, k·p interpolation between the k-points): 2.4 min on 4 vCPUs (AMD EPYC)."]}}